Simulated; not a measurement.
{"formula": "Cu2Mg(PO4)2", "space_group": "P1", "property": "surface energy and band edges", "of": {"face": "(0 1 0)", "terminations": ["half a plane of Cu, with O at 0.71 Å and CuO at 1.05 Å beneath it as cut", "half a plane of Cu, with O at 0.70 Å and O at 1.03 Å beneath it as cut"]}, "method": {"name": "r²SCAN on a slab, with HSE06 for the band edges that are marked so", "program": "dft"}, "notes": ["The cut leaves half of one plane on each side, and a face that ends in a whole plane can have very different values.", "The cut breaks 9.9 Cu–O (1.91 to 2.02 Å) and 3.3 Mg–O (2.07 Å) bonds per nm², for the two new faces together.", "The slab's two sides differ, so its energy and stress are their means, and any pair of numbers is in the order of the terminations.", "The slab is bare and stoichiometric. A learned potential (PET-OMat) chose its cut and starting positions, from which r²SCAN relaxed it, with its middle held.", "The remaining notes are on the crystal's structure and ground state.", "r²SCAN can choose the wrong magnetic order, or give one to a crystal that really has none."], "caution": "Some of these results are doubtful; see the notes after them.", "structure": {"cell": {"a": 4.838, "b": 5.284, "c": 6.295, "alpha": 71.94, "beta": 87.13, "gamma": 68.82}, "sites": [["Cu", "1a", 0, 0, 0], ["Cu", "1a", 0.2766, 0.2213, 0.3136], ["Mg", "1a", 0.5619, 0.4709, 0.6246], ["P", "1a", 0.6386, 0.5678, 0.0946], ["P", "1a", 0.9191, 0.8675, 0.5409], ["O", "1a", 0.0443, -0.0048, 0.3145], ["O", "1a", 0.1273, 0.5664, 0.6561], ["O", "1a", 0.429, 0.8691, 0.9736], ["O", "1a", 0.5128, 0.4417, 0.3176], ["O", "1a", 0.6097, 0.8648, 0.4896], ["O", "1a", 0.6656, 0.3703, 0.9507], ["O", "1a", 0.8892, 0.0694, 0.6819], ["O", "1a", 0.9461, 0.5703, 0.1473]], "relaxed_in": "r²SCAN", "starting_structure": "a calculated one from the Materials Project", "slab": {"atoms": 130, "thickness_A": 23.4, "surface_cell": {"a": 7.74, "b": 8.13, "gamma": 104.9}}}, "values": {"mean_surface_energy_J_per_m2": null, "ionisation_energy_eV": null, "electron_affinity_eV": null}, "ground_state": {"method": "r²SCAN", "program": "dft", "energy_above_hull_meV_per_atom": 4, "magnetic_order": "antiferromagnetic"}, "notes_on_the_results": {"notes": ["The slab, or the cell that it's set against, may not have kept the crystal's state of spins and orbitals, since the slab has under a quarter of that cell's gap. So its figures are unreliable, and none is given as a value.", "The remaining notes are on the crystal's structure and ground state.", "Learned potentials relaxed some other structures of this formula and put them higher, and DFT didn't calculate them, so one may still be lower.", "Without a U, the gap in r²SCAN of a compound with moments on an open d shell can be several times too narrow."], "on_the_method": {"known_error": "None applies, since it gives no value."}}, "run_times": {"this_property": ["The learned potential PET-OMat, first guess at the structure, which DFT may not use (26 atoms): 12 s on 4 vCPUs (AMD EPYC).", "The learned potential PET-OMat, screening and relaxations of candidate slabs, 5 runs: from 2.0 min (at most 96 atoms, 1 face) to 7.3 min (at most 96 atoms, 9 faces) on 16 vCPUs, summing to 21 min.", "r²SCAN single point, 27 runs (spin-polarised): from 19 s (26 atoms, 54 k-points) to 44 min (130 atoms, 49 k-points, cell with vacuum) on 16 vCPUs, summing to 3.8 h.", "r²SCAN relaxation in a fixed cell, 8 runs (spin-polarised, cell with vacuum): from 96 s (78 atoms, 6 k-points, 6 steps) to 16 min (130 atoms, 24 k-points, 4 steps) on 16 vCPUs, summing to 54 min.", "r²SCAN single point with band energies, 4 runs (spin-polarised): from 24 s (26 atoms, 30 k-points, bands at 1 k-point) to 35 min (130 atoms, 49 k-points, bands at 20 k-points, cell with vacuum) on 16 vCPUs (Intel Xeon), summing to 63 min.", "HSE06 single point with band energies (26 atoms, 30 k-points, bands at 7 k-points, spin-polarised): 1.8 min on 16 vCPUs (Intel Xeon).", "HSE06 single point, 3 runs (78 atoms, spin-polarised, cell with vacuum): from 5.5 min (6 k-points) to 23 min (9 k-points) on 16 vCPUs, summing to 37 min.", "Together these used 107 vCPU-hours.", "These runs were for 5 cuts of its faces together."]}}